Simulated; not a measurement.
{"film": "amorphous In–Ga oxide (In:Ga = 2:1)", "defect": "an oxygen vacancy", "method": "Plane-wave PAW DFT in VASP 6.6.1, with the potentials In_d, Ga_d_GW, Zn, O and H, at 450 eV, in a periodic amorphous cell of about 72 metal atoms, made self-consistent at the one k-point (¼, ¼, ¼). Each run begins with a rough one in PBEsol, which in a charged cell gives a BRMIX warning, as it starts from neutral atoms. Every run is a single point at a structure that r²SCAN relaxed in our DFT code, in a cell that a learned potential had quenched. A defect's structure is a minimum from a search about one site. It needn't be the lowest there, nor its charge the stable one. The cell has one defect for about 100 O, and a uniform background cancels any charge. Its O are matched to the perfect film's by the least movement, which also names any vacant site, and a distance from the defect is from the nearest of that site and its H. r²SCAN and LAK are meta-GGAs, and HSE06 is a screened hybrid. A quadrupole coupling, as NMR sees it, is C_Q = eQV_zz/h, where V_zz is the largest principal value in size of the electric field gradient at the nucleus, with the atoms at rest and no spin. η is that tensor's asymmetry, from 0 to 1, and near 1 the sign of C_Q means little. Q is 2.85783 for ²H, −25.58 for ¹⁷O, 772 for ¹¹⁵In, 107 for ⁷¹Ga and 122 for ⁶⁷Zn, in mb (Pyykkö, Mol. Phys. 116, 1328, 2018), the last good to 8%. The cores are frozen, so their polarisation is left out. The atoms described are any H, any hydroxyl's O, the nearest metal to any H on metal and, where electrons are trapped, the nearby metal or pair of metals whose spheres gain most s electrons in r²SCAN. Beside an H, those must also match the metals that hold the electrons in our DFT code. If that leaves no O or no metal, the most changed one is added, which is that within 4 Å whose 1s level the defect moves most, up or down. In, Ga and Zn count as bonded to O within 2.65, 2.35 and 2.5 Å, and to H within 2.45, 2.2 and 2.25, and H to O within 1.3.", "film's_making": "The film is modelled by 8 cubic, periodic and stoichiometric cells of 180 atoms, with no surface and no hydrogen of their own. A learned potential cooled each from a melt, at 10 K/ps from 1,900 to 700 K, at no pressure. r²SCAN relaxed the cells to zero pressure, though a cube keeps a shear stress of about 1 GPa, and aged them: it put a vacancy (neutral, and +2) or a proton at each O, or a hydride beside each metal atom, relaxed, undid that and relaxed again, and kept any form that was over 0.04 eV lower with no O–O or metal–metal bond. A wider search can still find lower ones. A sputtered or ALD film isn't made so, and its structure may differ.", "known_errors": "Against PySCF's r²SCAN with all electrons in 11 small molecules, the gradients at In, Ga and Zn were on average 10 to 12% too small with the usual potentials, and 2 to 4% with semicore ones, which free the next s and p shells. With either they were about 4% too small at O, and 3% too large at H. In four cells of amorphous InGaZnO₄, semicore potentials raised In's by 10%, Ga's by 9% and Zn's by 4%. No value here is corrected for that. In five defects' cells with the usual potentials, a cutoff of 600 eV or four k-points moved an element's in r²SCAN by under 1% on average. No larger cell was tried, and no second code has repeated a film.", "lab_check": "Against seven measured couplings of Zn, Ga and O in crystalline oxides and hydroxides, r²SCAN's median miss was 20%, which misses our bar of 15%, LAK's 20% and HSE06's 18%. r²SCAN's were 20 to 26% too small at three Ga, 43% at the one Zn, and up to 17% too large at three O. With semicore potentials, which we tried afterwards, its median miss was 18%. We found none at In or H, or in a film.", "series": "Quadrupole couplings: oxygen vacancies in amorphous In–Ga oxide (In:Ga = 2:1)", "cell": {"name": "cell 5, site 160", "atoms_with_no_defect": "In48 Ga24 O108", "side_Å": 13.2, "film's_density_g/cm³": 6.44}, "charge": "+2", "metals_about_the_vacant_site_in_the_perfect_film": "In3Ga", "atoms_within_4_Å_of_the_defect_or_described_below,_by_their_numbers_in_this_cell,_xyz_in_Å": "the vacant site: 0.00 0.00 0.00; O 118: -0.02 -0.57 2.24; O 97: 0.35 -2.30 0.23; In 2: 0.09 1.60 -1.78; Ga 64: 1.56 0.33 1.88; In 20: -1.49 -1.71 1.11; In 32: 1.33 -1.63 -1.49; O 114: 1.70 0.33 -2.01; O 99: -2.70 -0.54 -0.32; O 172: 2.72 0.03 0.53; O 89: -1.66 2.12 -0.70; O 78: 1.50 2.81 -0.72; O 171: -0.74 0.16 -3.21; Ga 48: -3.12 1.19 -0.03; O 157: 1.35 2.13 2.25; In 40: 3.29 1.43 -0.98; O 142: -0.47 -2.98 -2.34; O 178: -2.58 -0.95 2.86; In 26: 0.71 3.80 0.94", "about_this_form": ["The perfect film here is a lower form of the cell, to which the search for this defect led.", "The film doesn't go back once this defect is undone, so its changes include a lasting rearrangement."], "nuclei": [{"nucleus": "¹⁷O of atom 89", "is": "the most changed O within 4 Å", "neighbours_(and_how_many_O_each_metal_has)": "Ga at 1.86 Å (4 O), In at 2.11 Å (5 O), In at 2.11 Å (6 O)", "from_the_defect_Å": 2.78, "in_the_perfect_film": "Ga at 1.87 Å (4 O), In at 2.10 Å (6 O), In at 2.13 Å (6 O)", "moved_from_there_Å": 0.38, "in_the_perfect_film_in_r²SCAN": {"C_Q_MHz": 4.16, "η": 0.97}, "C_Q_MHz": {"r²SCAN": 5.08, "LAK": 4.72, "HSE06": 5.32}, "η": {"r²SCAN": 0.65, "LAK": 0.67, "HSE06": 0.63}}, {"nucleus": "¹¹⁵In of atom 20", "is": "the most changed metal within 4 Å", "neighbours": "O at 2.08, 2.12, 2.17, 2.20, 2.21 and 2.62 Å; nearest metal Ga at 3.13 Å", "from_the_defect_Å": 2.52, "in_the_perfect_film": "O at 2.07, 2.09, 2.10, 2.19 and 2.21 Å; nearest metal Ga at 3.30 Å", "moved_from_there_Å": 0.37, "in_the_perfect_film_in_r²SCAN": {"C_Q_MHz": 134, "η": 0.87}, "C_Q_MHz": {"r²SCAN": 284, "LAK": 282, "HSE06": 297}, "η": {"r²SCAN": 0.35, "LAK": 0.35, "HSE06": 0.35}}], "other_atoms_within_4_Å": {"columns": "the atom (and its neighbours), its distance from the defect in Å, C_Q in MHz in the perfect film in r²SCAN, the same here in r²SCAN, LAK and HSE06, and η here in r²SCAN", "rows": ["O 118 (InGa2) 2.31 4.91 3.87 -3.63 4.08 0.98", "O 97 (In3) 2.33 5.58 6.73 6.36 6.98 0.22", "In 2 (5 O, was 6 O) 2.39 -85 361 355 380 0.47", "Ga 64 (4 O) 2.47 15.6 14.8 14.8 15.3 0.96", "In 32 (5 O, was 6 O) 2.57 213 172 171 182 0.91", "O 114 (In3, was In3Ga) 2.66 3.60 4.67 4.40 4.86 0.31", "O 99 (In2Ga) 2.77 3.77 3.94 3.70 4.12 0.50", "O 172 (InGa2) 2.77 5.37 5.33 5.03 5.52 0.56", "O 78 (In3) 3.27 4.66 3.86 3.57 4.09 0.28", "O 171 (In3Ga) 3.29 2.55 3.55 3.41 3.66 0.31", "Ga 48 (4 O) 3.34 -23.3 19.1 19.1 19.9 0.94", "O 157 (InGa2) 3.38 6.13 6.07 5.66 6.31 0.11", "In 40 (6 O) 3.72 187 267 262 281 0.28", "O 142 (In3Ga, was In3) 3.81 4.27 3.79 3.52 4.02 0.77", "O 178 (In3Ga, was In2Ga) 3.97 4.20 -1.30 -1.28 -1.35 0.45", "In 26 (5 O) 3.97 -250 -279 -276 -296 0.41"]}, "run_times": ["r²SCAN ground state, with core levels and field gradients, in VASP, 2 runs (179 to 180 atoms): 646 to 797 s each on 16 vCPUs (AMD EPYC).", "LAK ground state, with core levels and field gradients, in VASP (179 atoms): 782 s on 16 vCPUs (Intel Xeon).", "HSE06 ground state, with core levels and field gradients, in VASP (179 atoms): 3,830 s on 16 vCPUs (AMD EPYC)."]}